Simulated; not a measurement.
{"material": "amorphous SiO₂/largely crystalline HfO₂ with an oxide layer of 75% Ta and 25% V", "family": "dipole layers between amorphous silica and largely crystalline hafnia", "design": {"dopant": "Ta", "codopant": "V", "share": 25}, "added_cations_1e14_per_cm2": {"Ta": 5.44, "V": 1.81}, "method": "Learned potentials made this structure. NEP89 quenched the two films, and PET-MAD relaxed them, and then, with every mass set to 25 u, melted the middle of the stack at 5000 K, held it at 3200 K for 4.5 ps, cooled it to 1400 K in 9 ps and then to 100 K, and relaxed it. r²SCAN at 500 eV (PAW, Γ point, dipole correction) then relaxed it for up to 12 steps, towards 0.12 eV/Å. Atoms tagged 0 stayed where the potentials put them, and those tagged 2 moved as one body. The undoped stacks' and crystalline oxides' values were calculated beforehand in the DFT code, with the same PAW files. A threshold shift is the vacuum step of a blank, which is the same stack with a layer of HfO₂, less this stack's.", "check_against_measurements": "This method missed its check: for six elements, differences between mean shifts were 0.32 V off, where 0.25 was allowed and predicting no change gives 0.44. That supports a large change's direction, and not its size. The other quantities are unchecked. No measured shift was compared for V.", "limits": "There is no silicon channel, gate metal or fixed charge, and the layer was put at the interface by hand. The potentials have no explicit long-range electrostatics. PET-MAD's energies favour large dipoles more than r²SCAN's do, so it probably exaggerates differences between layers. The slab's free faces can set its gap. The melt's height is fixed by an assumed volume for each oxide, which the added thickness mostly repeats.", "note": "This is one small glass. Its step scatters from glass to glass by 0.6 to 1.2 V, depending on the layer, so only the mean of many is a prediction. A state's shares are as the DFT code divides it among the atoms, and another division would give other shares.", "zero_of_the_shifts": "The blank only adds HfO₂ to HfO₂, which should shift nothing, yet its vacuum step lies 0.26 ± 0.05 V from that of the stack with no layer, for an unknown cause. So the zero of these shifts is unsure by about that much, and those from the blank were mostly more negative than the measured ones. This layer's mean shift is negative from the blank and positive from the stack with no layer, so the calculation doesn't show which way it moves a threshold.", "threshold_shift_of_all_cells_V": {"mean": -0.199, "standard_error": 0.051, "cells": 126, "mean_from_the_stack_with_no_layer": 0.058}, "r2SCAN": {"vacuum_step_hafnia_less_silica_eV": -1.478, "slab_gap_eV": 2.369, "highest_filled_state_shares": {"O": 0.95, "Si": 0.0, "Hf": 0.05, "Ta": 0.0, "V": 0.0}, "lowest_empty_state_shares": {"O": 0.25, "Si": 0.02, "Hf": 0.0, "Ta": 0.02, "V": 0.71}, "threshold_shift_V": -0.199, "largest_force_left_eV_per_angstrom": 0.075, "dopants": {"Ta": {"effective_coordination_number": 4.84, "oxygen_bond_angstrom": 1.934, "share_of_its_oxygens_on_Si": 0.16, "share_of_its_oxygens_on_Hf": 0.64}, "V": {"effective_coordination_number": 3.54, "oxygen_bond_angstrom": 1.731, "share_of_its_oxygens_on_Si": 0.22, "share_of_its_oxygens_on_Hf": 0.44}}, "Si_O_Si_bridges": 44, "oxygens_on_one_Si": 8, "O_O_bonds": 0}, "structure_from_the_learned_potentials": {"cell_angstrom": [10.5, 10.5, 30.0], "elements": "O O O O Si O O Si Si Si O O Si O O O O Si Si O O O O O Si Si O Si O O O O O Si Si Si O Si Si Si Si O O O O O O Si O O O O O O O O O O Si Si Si O O Si O O Si O O O Si O O O Hf O O Hf O O O Hf O O Hf O Hf Hf O O O O Hf Hf Hf O O O Hf Hf O O O O O O O Hf Hf Hf Hf O O Hf Hf O O O O Hf O O Hf Hf O Hf O Hf O O O Hf O O O O O O Hf O O O O O O Ta V Ta O O O O O Ta O O Ta Ta O O O V O Ta O O O O O O O O", "tags": "0100101111100111011011101001101010000000011100100110101000010000011011102121121212222122211211122112222222111111122211111211211212121212222212111111111111111111111111111111", "positions_angstrom": [[6.782, 2.084, 7.496], [7.699, 8.704, 12.814], [2.41, 1.189, 8.294], [6.141, 0.869, 5.256], [4.851, 8.271, 15.069], [6.708, 7.78, 6.525], [5.999, 10.317, 11.774], [10.414, 0.92, 11.503], [10.027, 5.474, 9.748], [6.565, 8.806, 11.684], [2.282, 3.372, 12.156], [4.824, 8.987, 5.377], [7.979, 6.825, 6.943], [4.782, 2.335, 11.939], [5.0, 6.0, 9.841], [10.146, 7.096, 10.215], [10.348, 5.186, 8.178], [2.448, 0.352, 9.704], [8.525, 7.24, 9.828], [9.706, 1.882, 7.899], [1.357, 0.855, 10.78], [9.885, 7.704, 13.581], [8.373, 5.585, 9.986], [5.014, 4.557, 7.693], [5.188, 1.016, 11.047], [10.426, 5.354, 6.563], [1.465, 5.712, 6.111], [0.706, 3.758, 12.13], [2.169, 9.316, 9.298], [2.702, 5.34, 8.389], [0.315, 4.449, 10.704], [10.083, 3.88, 6.006], [10.384, 2.352, 12.3], [9.359, 0.531, 8.733], [7.016, 2.098, 5.883], [4.957, 0.007, 5.985], [5.346, 5.989, 5.435], [6.513, 0.741, 8.353], [1.21, 9.049, 8.017], [5.143, 7.518, 6.044], [9.977, 2.309, 6.352], [7.455, 8.288, 10.404], [10.095, 10.113, 12.413], [5.26, 7.809, 11.661], [9.336, 6.486, 6.067], [7.905, 10.429, 8.372], [3.838, 0.393, 10.463], [2.366, 6.455, 7.262], [0.948, 1.643, 6.017], [6.634, 5.732, 12.193], [6.118, 1.366, 9.782], [7.331, 5.355, 7.132], [5.754, 9.51, 14.669], [8.602, 1.874, 5.543], [3.811, 3.643, 9.967], [1.222, 7.476, 7.807], [6.362, 3.542, 5.483], [3.753, 7.246, 6.908], [2.174, 0.802, 6.697], [5.238, 6.188, 11.433], [5.979, 4.816, 6.413], [10.334, 9.829, 8.292], [5.356, 10.391, 7.582], [4.13, 4.898, 9.01], [1.809, 9.721, 6.669], [5.138, 6.96, 14.096], [3.778, 3.591, 11.596], [3.577, 0.885, 5.877], [9.332, 0.909, 10.299], [4.198, 5.098, 12.099], [9.15, 9.182, 13.382], [8.545, 7.534, 8.263], [7.677, 5.508, 22.917], [8.298, 4.658, 14.1], [2.425, 6.627, 23.214], [5.855, 7.01, 21.089], [9.748, 3.625, 16.427], [9.427, 1.376, 23.215], [10.286, 3.262, 18.815], [7.675, 8.034, 22.725], [4.262, 1.655, 18.898], [4.175, 4.044, 24.314], [4.167, 2.787, 22.731], [5.925, 8.0, 24.677], [2.425, 1.379, 23.215], [4.685, 9.693, 19.815], [5.927, 6.626, 23.209], [4.174, 9.293, 24.312], [2.428, 5.193, 24.744], [2.309, 3.904, 20.338], [0.252, 8.78, 19.143], [0.672, 8.034, 22.728], [7.629, 7.404, 20.211], [2.786, 0.122, 19.573], [4.273, 3.01, 20.567], [5.928, 5.192, 24.737], [0.673, 2.785, 22.732], [7.641, 5.095, 16.982], [6.301, 0.379, 19.248], [5.926, 1.376, 23.214], [9.426, 2.749, 24.685], [2.423, 8.001, 24.683], [5.925, 10.44, 24.74], [2.426, 10.442, 24.741], [4.175, 0.262, 22.921], [7.675, 2.784, 22.729], [5.427, 7.632, 16.482], [9.927, 5.151, 17.902], [7.79, 3.07, 20.672], [0.79, 2.507, 20.456], [4.086, 7.892, 20.539], [0.615, 5.959, 19.482], [3.397, 7.049, 18.821], [0.675, 9.289, 24.312], [7.676, 9.289, 24.31], [9.426, 10.439, 24.742], [6.78, 1.864, 14.581], [9.381, 7.027, 21.121], [6.062, 0.407, 17.303], [7.124, 0.184, 15.532], [8.882, 7.146, 18.223], [7.676, 0.259, 22.923], [7.602, 3.323, 15.59], [6.339, 4.475, 18.565], [9.425, 7.998, 24.68], [0.765, 7.627, 20.641], [8.226, 4.764, 19.589], [7.677, 4.042, 24.31], [5.904, 1.544, 21.057], [9.424, 5.192, 24.739], [2.329, 9.096, 20.726], [0.676, 4.041, 24.316], [2.572, 1.508, 21.096], [5.924, 2.752, 24.682], [6.393, 6.572, 18.629], [0.676, 0.258, 22.922], [0.678, 5.506, 22.923], [2.424, 2.751, 24.687], [9.428, 6.625, 23.21], [4.167, 8.036, 22.727], [9.44, 1.886, 21.074], [4.175, 5.51, 22.922], [7.186, 2.325, 18.972], [5.855, 3.19, 16.912], [7.465, 9.272, 19.691], [9.682, 5.964, 14.306], [6.475, 5.806, 13.961], [10.206, 1.915, 17.282], [2.758, 9.727, 17.77], [3.228, 3.079, 16.891], [8.857, 10.031, 14.688], [9.466, 0.244, 18.02], [0.592, 9.017, 16.305], [2.291, 10.086, 16.093], [5.975, 4.096, 20.657], [2.511, 6.576, 21.112], [7.203, 7.096, 16.912], [9.75, 8.978, 17.592], [4.288, 4.446, 18.931], [7.903, 8.866, 16.779], [8.476, 1.65, 16.406], [4.419, 2.072, 17.029], [1.552, 5.006, 17.49], [2.504, 5.401, 18.99], [5.86, 4.497, 14.684], [1.173, 1.228, 18.95], [7.626, 6.812, 14.984], [10.13, 6.193, 16.041], [0.388, 4.857, 13.314], [3.756, 0.859, 15.891], [3.276, 8.73, 15.121], [1.014, 1.145, 16.171]]}, "structure_after_r2SCAN": {"cell_angstrom": [10.5, 10.5, 30.0], "elements": "O O O O Si O O Si Si Si O O Si O O O O Si Si O O O O O Si Si O Si O O O O O Si Si Si O Si Si Si Si O O O O O O Si O O O O O O O O O O Si Si Si O O Si O O Si O O O Si O O O Hf O O Hf O O O Hf O O Hf O Hf Hf O O O O Hf Hf Hf O O O Hf Hf O O O O O O O Hf Hf Hf Hf O O Hf Hf O O O O Hf O O Hf Hf O Hf O Hf O O O Hf O O O O O O Hf O O O O O O Ta V Ta O O O O O Ta O O Ta Ta O O O V O Ta O O O O O O O O", "tags": "0100101111100111011011101001101010000000011100100110101000010000011011102121121212222122211211122112222222111111122211111211211212121212222212111111111111111111111111111111", "positions_angstrom": [[6.782, 2.084, 7.496], [7.839, 8.622, 12.816], [2.41, 1.189, 8.294], [6.141, 0.869, 5.256], [5.259, 8.014, 15.34], [6.708, 7.78, 6.525], [5.993, 10.178, 11.798], [10.445, 0.853, 11.495], [9.996, 5.392, 9.752], [6.622, 8.682, 11.767], [2.286, 3.289, 12.114], [4.824, 8.987, 5.377], [7.979, 6.825, 6.943], [4.782, 2.229, 11.934], [5.028, 5.919, 9.946], [10.102, 7.002, 10.251], [10.348, 5.186, 8.178], [2.469, 0.331, 9.693], [8.5, 7.158, 9.813], [9.706, 1.882, 7.899], [1.386, 0.839, 10.768], [10.053, 7.584, 13.621], [8.335, 5.501, 9.921], [5.014, 4.557, 7.693], [5.209, 0.902, 11.063], [10.426, 5.354, 6.563], [1.465, 5.712, 6.111], [0.711, 3.668, 12.126], [2.174, 9.299, 9.29], [2.702, 5.34, 8.389], [0.265, 4.347, 10.705], [10.083, 3.88, 6.006], [10.402, 2.258, 12.336], [9.359, 0.531, 8.733], [7.016, 2.098, 5.883], [4.957, 0.007, 5.985], [5.346, 5.989, 5.435], [6.513, 0.741, 8.353], [1.21, 9.049, 8.017], [5.143, 7.518, 6.044], [9.977, 2.309, 6.352], [7.416, 8.165, 10.429], [10.167, 10.007, 12.356], [5.378, 7.618, 11.888], [9.336, 6.486, 6.067], [7.905, 10.429, 8.372], [3.862, 0.308, 10.449], [2.366, 6.455, 7.262], [0.948, 1.643, 6.017], [6.704, 5.468, 12.323], [6.136, 1.298, 9.811], [7.331, 5.355, 7.132], [6.142, 9.264, 14.915], [8.602, 1.874, 5.543], [3.816, 3.62, 9.959], [1.222, 7.476, 7.807], [6.362, 3.542, 5.483], [3.753, 7.246, 6.908], [2.174, 0.802, 6.697], [5.33, 6.013, 11.556], [5.979, 4.816, 6.413], [10.334, 9.829, 8.292], [5.356, 10.391, 7.582], [4.13, 4.898, 9.01], [1.809, 9.721, 6.669], [5.481, 6.696, 14.379], [3.794, 3.499, 11.585], [3.577, 0.885, 5.877], [9.351, 0.886, 10.304], [4.248, 4.955, 12.185], [9.309, 9.047, 13.373], [8.545, 7.534, 8.263], [8.282, 5.197, 23.193], [8.493, 4.46, 14.318], [3.03, 6.316, 23.489], [6.467, 6.696, 21.353], [10.136, 3.411, 16.737], [10.032, 1.064, 23.49], [10.881, 3.028, 19.06], [8.28, 7.723, 23.0], [4.858, 1.367, 19.222], [4.78, 3.732, 24.589], [4.772, 2.476, 23.006], [6.53, 7.688, 24.952], [3.03, 1.067, 23.491], [5.284, 9.383, 20.106], [6.532, 6.314, 23.484], [4.779, 8.981, 24.587], [3.033, 4.882, 25.019], [2.867, 3.621, 20.58], [0.711, 8.542, 19.522], [1.277, 7.722, 23.003], [8.24, 7.066, 20.458], [3.376, -0.178, 19.877], [4.819, 2.735, 20.858], [6.533, 4.88, 25.013], [1.278, 2.473, 23.008], [8.004, 4.899, 17.156], [6.916, 0.074, 19.526], [6.531, 1.065, 23.489], [10.031, 2.437, 24.961], [3.028, 7.689, 24.959], [6.53, 10.129, 25.016], [3.031, 10.131, 25.017], [4.78, -0.05, 23.197], [8.28, 2.472, 23.005], [5.893, 7.414, 16.746], [10.53, 4.945, 18.091], [8.353, 2.76, 20.92], [1.364, 2.212, 20.704], [4.695, 7.587, 20.814], [1.172, 5.691, 19.749], [3.942, 6.78, 19.088], [1.28, 8.978, 24.588], [8.281, 8.977, 24.586], [10.031, 10.127, 25.017], [7.048, 1.655, 14.943], [9.975, 6.705, 21.402], [6.538, 0.14, 17.597], [7.516, -0.062, 15.772], [9.408, 6.858, 18.437], [8.281, -0.052, 23.199], [7.994, 3.081, 15.876], [6.849, 4.337, 18.863], [10.03, 7.686, 24.955], [1.348, 7.34, 20.929], [8.728, 4.529, 19.827], [8.282, 3.731, 24.586], [6.524, 1.241, 21.327], [10.03, 4.88, 25.015], [2.93, 8.786, 21.011], [1.281, 3.729, 24.592], [3.175, 1.231, 21.377], [6.53, 2.44, 24.957], [6.903, 6.386, 18.868], [1.281, -0.054, 23.198], [1.283, 5.195, 23.199], [3.029, 2.44, 24.962], [10.033, 6.314, 23.486], [4.772, 7.725, 23.003], [10.029, 1.62, 21.35], [4.78, 5.199, 23.198], [7.883, 1.92, 19.249], [6.369, 2.954, 17.283], [8.114, 8.941, 19.876], [9.857, 5.884, 14.447], [6.742, 5.464, 14.114], [10.634, 1.679, 17.554], [3.254, 9.412, 18.08], [3.73, 2.774, 17.372], [9.121, 9.847, 14.723], [9.887, 0.082, 18.38], [0.993, 8.833, 16.703], [2.746, 9.842, 16.429], [6.544, 3.777, 20.911], [3.107, 6.265, 21.372], [7.675, 6.879, 17.093], [10.176, 8.788, 17.998], [4.834, 4.228, 19.256], [8.433, 8.639, 16.984], [8.967, 1.384, 16.551], [4.954, 1.789, 17.36], [2.079, 4.857, 17.688], [3.047, 5.147, 19.24], [6.082, 4.213, 14.878], [1.738, 0.901, 19.273], [7.957, 6.626, 15.129], [10.497, 5.959, 16.136], [0.425, 4.748, 13.324], [4.209, 0.605, 16.241], [3.684, 8.479, 15.44], [1.481, 0.936, 16.493]]}, "run_times": ["melt and quench of 2 cells with the learned potential PET-MAD, 64 runs (172 atoms): 2,149 to 5,078 s each on 4 vCPUs (AMD EPYC, Intel Xeon).", "r²SCAN relaxation, 128 runs (172 atoms): 144 to 738 s each on 16 vCPUs (AMD EPYC, Intel Xeon).", "HSE06 single point, 4 runs (172 atoms): 580 to 1,245 s each on 16 vCPUs (AMD EPYC, Intel Xeon)."]}